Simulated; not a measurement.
{"material": "amorphous B₅₈Si₂₇Al₁₅ oxide", "nominal_atomic_percent": {"Al": 5.69, "B": 22.01, "O": 62.05, "Si": 10.25}, "how_its_cells_were_made": "The learned potential PET-MAD-S 1.6 cooled 6 melts of about 101 atoms (starting temperature 3800 to 4400 K) at 100 to 120 K/ps, with its pressure corrected to DFT's, to 45% of their starting temperature, and then to 300 K in a few ps. VASP, in r²SCAN+rVV10 without spin, then relaxed each glass's atoms and volume at 0 K. Springs kept the hot anions from pairing. So fast a quench leaves more disorder than a real glass has, and the composition may really crystallise or unmix.", "caution": "Some of these results are doubtful; see the notes after them.", "cell": "Number 3 of 6. One cell's values scatter about the glass's.", "atoms_in_the_cell": {"Al": 5, "B": 23, "O": 64, "Si": 11}, "structure": {"method": "A learned potential's quench, last relaxed in r²SCAN+rVV10 by our DFT code.", "cubic_cell_side_angstrom": 10.938, "positions_angstrom": {"Al": [[8.3, 2.79, 4.94], [5.45, 3.01, 6.22], [7.75, 6.77, 9.11], [9.55, 8.94, 2.37], [1.81, 0.28, 0.75]], "B": [[5.26, 8.16, 8.39], [7.9, 6.99, 6.15], [6.28, 8.28, 4.92], [1.82, 6.32, 0.29], [9.87, 0.74, 5.76], [10.78, 9.71, 4.82], [9.36, 8.89, 10.46], [5.36, 10.41, 9.51], [0.06, 2.6, 4.73], [3.84, 0.85, 5.52], [8.05, 3.82, 9.08], [1.99, 9.86, 8.55], [6.0, 2.54, 0.87], [8.97, 2.69, 10.9], [8.12, 0.39, 3.13], [9.96, 6.8, 7.3], [6.41, 4.61, 2.2], [2.19, 8.83, 10.8], [9.08, 2.09, 7.71], [3.47, 7.13, 6.75], [3.51, 7.09, 4.22], [0.5, 8.81, 6.86], [2.05, 1.24, 7.42]], "O": [[1.45, 2.93, 4.26], [3.42, 8.33, 3.64], [6.0, 1.23, 1.25], [10.73, 5.76, 7.7], [3.38, 2.49, 9.3], [5.36, 9.52, 8.48], [4.0, 7.01, 5.5], [4.1, 7.69, 7.77], [3.16, 5.95, 3.55], [3.2, 3.52, 2.46], [6.67, 3.37, 1.73], [8.85, 7.74, 9.96], [9.96, 9.01, 0.73], [1.09, 3.17, 10.57], [2.37, 0.0, 7.76], [8.1, 1.49, 3.73], [4.75, 10.26, 2.47], [9.94, 3.36, 4.55], [6.15, 7.29, 8.85], [8.34, 6.28, 5.09], [6.95, 7.97, 6.1], [1.28, 2.17, 8.04], [2.64, 9.58, 9.69], [0.58, 5.73, 0.18], [1.41, 4.25, 6.28], [5.19, 5.22, 2.07], [9.68, 10.41, 5.46], [8.91, 1.59, 6.36], [1.94, 9.48, 1.0], [5.41, 0.8, 9.18], [0.87, 9.44, 5.71], [5.01, 1.33, 5.78], [3.48, 0.8, 0.61], [6.86, 3.5, 5.39], [5.42, 3.03, 10.69], [9.3, 10.06, 9.69], [2.66, 1.7, 6.18], [8.9, 7.41, 2.78], [0.64, 3.91, 2.07], [8.23, 10.19, 2.61], [9.76, 1.31, 8.56], [6.45, 7.51, 3.81], [5.34, 9.99, 10.82], [10.75, 9.4, 3.55], [3.38, 10.82, 4.7], [2.16, 6.69, 6.94], [5.51, 9.38, 4.89], [5.52, 3.12, 7.96], [8.54, 6.73, 7.38], [2.84, 5.66, 0.94], [9.41, 1.44, 0.27], [1.41, 1.36, 2.13], [10.4, 7.92, 6.73], [8.6, 3.34, 7.87], [7.94, 2.8, 10.02], [2.06, 7.49, 10.6], [7.78, 5.08, 9.34], [3.97, 3.8, 5.51], [9.6, 3.85, 0.35], [0.09, 1.37, 5.34], [2.0, 4.68, 8.72], [1.0, 9.03, 8.1], [0.68, 0.42, 10.32], [7.45, 5.22, 2.84]], "Si": [[2.49, 3.31, 5.57], [4.27, 9.69, 3.88], [10.05, 0.52, 10.0], [3.6, 5.11, 2.24], [1.74, 2.83, 2.54], [1.36, 5.4, 7.44], [0.21, 4.2, 0.55], [7.8, 6.61, 3.56], [4.83, 0.09, 1.04], [5.0, 2.36, 9.27], [1.94, 3.13, 9.21]]}}, "density": {"method": "The volume that VASP's r²SCAN+rVV10 gave after the learned potential's quench.", "known_error": "It was 4% from the measured density (root mean square) in 45 oxide glasses and dense films.", "g_per_cm3": 2.18}, "thermal_conductivity": {"method": "Calculated by the harmonic theory of Allen and Feldman, in r²SCAN+rVV10 without spin, by our plane-wave PAW DFT code. That relaxed the cell's atoms again at its volume, to 0.003 eV/Å, and found its force constants by perturbation theory, at 500 eV and Γ. They were interpolated to 4×4×4 wavevectors, with the long-ranged forces of the Born charges. A mode's diffusivity sums its couplings to the others by the heat flux, and we gave that sum's delta function a Gaussian's standard deviation of 1.7 meV, which is four spacings of the lower half of the modes. The modes have Bose–Einstein statistics, and the structure is frozen at every temperature. Anharmonicity, the long free paths of sound waves, any electrons' heat and a film's interfaces are left out.", "known_error": "It usually reads low, and it failed its check on films. For about 55 bulk oxide glasses at room temperature, it gave a median 0.8 of the measured value, and 0.65 to 1.1 for eight in ten. About a quarter of those were measured as diffusivities, which we multiplied by our own heat capacities. For 19 oxide and nitride films the median was 0.8 too, but that range was 0.5 to 1.6, and it predicted the changes between one laboratory's films no better than assuming none. In–Zn and In–Ga–Zn oxides read 0.45 to 0.75, and no oxide of Hf or Zr could be checked. Other temperatures are nearly unchecked, and the cold values can be much lower still, as Si₃N₄'s was at 100 K.", "at_300_k_w_per_m_k": 0.717, "along_x_y_and_z_at_300_k_w_per_m_k": [0.585, 0.81, 0.756], "by_temperature_w_per_m_k": {"100 K": 0.362, "150 K": 0.487, "200 K": 0.582, "250 K": 0.657, "300 K": 0.717, "400 K": 0.806, "500 K": 0.868, "600 K": 0.911}}, "dielectric_response": {"method": "Perturbation theory in r²SCAN+rVV10 by our DFT code, on a shifted 2×2×2 mesh, with the ions' part from the harmonic modes at Γ. One soft mode can dominate that part in a cell.", "known_error": "These weren't themselves checked against measurements. In 356 oxide cells both constants were a median 2% above those of a method in VASP, whose static constant erred by about 25% against measured oxides. That one was 1.6 to 1.8 times too high for five of nine films with much La or Zr, and only 0.4 to 0.6 of the four highest measured constants, those of Nb₂O₅, SrTa₂O₆, LaLuO₃ and a bismuth borate.", "electronic_dielectric_constant": 2.27, "static_dielectric_constant": 4.09, "mean_born_charges_e": {"Al": 2.78, "B": 2.22, "O": -1.57, "Si": 3.23}}, "notes_on_the_results": {"caution": ["In this cell, as last relaxed in r²SCAN+rVV10 by our DFT code, boron has only two neighbours within 2 Å at 1 of 23 sites. The learned potential's fast quench often leaves such atoms, which a real glass needn't have. In r²SCAN+rVV10, cells with them typically have a harmonic mode at 1,800 to 2,100 cm⁻¹, which cells without them lack."]}, "run_times": ["r²SCAN+rVV10 relaxation, perturbation theory with a field and Allen–Feldman sums in our DFT code (103 atoms): 512 s on 16 vCPUs (AMD EPYC)."]}